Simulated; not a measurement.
{"formula": "ZnNiPdF6", "space_group": "P-31c", "property": "Bader charges", "method": {"name": "r²SCAN+U (U = 2.4 eV on Ni), with Bader's analysis of the density", "program": "our DFT code", "known_error": "In our tests on over 100 crystals, our DFT code's and VASP's mean charges of an element differed by 0.01 e in the median, and by about 0.3 e at most, in perchlorates, where our DFT code's match a calculation with all the electrons."}, "notes": ["A Bader charge is not an oxidation state: in a salt it's usually smaller, and in an alloy it also counts how the atoms share the space.", "Our own script averages the atoms' charges, and gives any maximum of the density on a bond between two like atoms of a non-metal or metalloid to those atoms.", "The remaining notes are on the crystal's structure and ground state.", "r²SCAN+U can choose the wrong magnetic order, or give one to a crystal that really has none."], "caution": "The crystal's structure or ground state is in some doubt; see the notes after the results.", "values": {"mean_charges_e": {"Zn": 1.52, "Ni": 1.49, "Pd": 1.37, "F": -0.73}, "mean_basin_volumes_Å3": {"Zn": 8.5, "Ni": 8.7, "Pd": 15.0, "F": 12.8}}, "structure": {"cell": {"a": 5.217, "c": 9.224}, "sites": [["Zn", "2c", "1/3", "2/3", 0.25], ["Ni", "2d", "2/3", "1/3", 0.25], ["Pd", "2b", 0, 0, 0], ["F", "12i", 0.004, 0.3498, 0.6336]], "relaxed_in": "r²SCAN+U (U = 2.4 eV on Ni)", "starting_structure": "a calculated one from the Alexandria database"}, "ground_state": {"method": "r²SCAN+U", "program": "our DFT code", "energy_above_hull_meV_per_atom": 18, "magnetic_order": "ferrimagnetic"}, "notes_on_the_results": {"notes": ["The remaining notes are on the crystal's structure and ground state.", "The crystal has moments on Pd, which has no U, and in our tests on such compounds the gap in r²SCAN+U was typically a third of HSE06's."]}, "run_times": {"this_property": ["Our DFT code, r²SCAN+U single point with Bader charges (18 atoms, 196 k-points, spin-polarised): 20 s on 16 vCPUs (AMD EPYC)."]}}